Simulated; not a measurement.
{"step": "N2H4* → 2 NH2*", "covered_by": "NH*, 14 in the cell, or 12.6 a nm²", "face": "Mo(321)", "about": "Part of a network of reactions for the thermal atomic layer deposition of Mo on itself. The slab was cut from the crystal at rev-vdW-DF2's lattice (a = 3.149 Å), and is 8.2 Å thick, with its lowest 45% of atoms held. It has narrow (110) terraces, between close-packed steps. In rev-vdW-DF2's tests of this slab with Cl, CO and an adatom, a finer k-mesh than the energies' moved an energy of adsorption by up to 0.02 eV (0.9%), a wider cell (where the site was the same) by 0.010 eV (0.5%), and more held layers by 0.007 eV (0.4%), where the percentages are of those energies' mean size.", "method": "Plane-wave PAW DFT in our DFT code. rev-vdW-DF2 made the structures and vibrations, from starts that learned potentials proposed, and r²SCAN+rVV10, optB88-vdW and RPBE are single points on those structures. optB88-vdW is close kin to rev-vdW-DF2, so their agreement shows little. RPBE has no dispersion, so it binds large fragments too weakly, to the slab and to each other. A star marks what is adsorbed. Energies are electronic, with no zero-point energy unless they say so. PET-MAD ran with D3 dispersion. The slab is Mo66, with its lowest 30 atoms held, in a cell of 1.11 nm² by 25 Å, with a dipole correction. Its k-mesh is 2×2 shifted for structures and 3×3 for energies, which are extrapolated from a Gaussian smearing of 0.2 eV. Each energy had a search for lower electronic states. rev-vdW-DF2's also tested for a magnet, and the other methods have spin only where it found one. In a bond or a structure the slab's atoms are marked (s) and the layer's (l), and z is from the slab's highest atom under the layer alone. Atoms count as bonded within 1.22 times the sum of their covalent radii plus 0.1 Å, and hollows of different stacking aren't told apart. Wavenumbers are with the slab held still, so by the reduced mass the stretch of a bond to one of its atoms is too low, by up to about half where that atom is much the lighter. The layer is held still too, so the stretch of a heavy atom's bond to one of its light atoms can be several times too low. The layer's copies are spectators, and whatever the equation names is added to them. Every structure has that same count, which stay whole on the slab but are arranged anew, and its energy is taken against the layer alone, as its own search arranged it, which needn't be the lowest way. What is added can squeeze the spectators into the rest of a small cell, which can cost more than on a wide face at this coverage. Only a metal atom that is added, bare or in a complex, may bond to spectators, and not if one of its ligands is their like. Any other bond to one counts as another species, and so as another step. Whether such a layer would form, or last at a process's temperature, isn't tested here. Each reactant and product is at its lowest found, in a cell of its own with the whole layer.", "the_layer_alone_in_rev-vdW-DF2": {"copies_by_their_bonds": {"N to 3 Mo": 6, "N to 4 Mo": 6, "N to 2 Mo": 2}}, "search": "The learned potential PET-MAD began 18 scans and 40 guesses with the bonds half made, tried tops in 112 further arrangements of the spectators, and refined the lowest. DFT tried 3 of its lowest paths, and a lower one may exist. Moves between sites, of the spectators too, are taken to be faster than the step.", "known_errors": ["Against 15 barriers of small molecules on Ru, Rh, Ir and NiAl, derived from measurements (three are those of functionals that match molecular beams, one of them RPBE), the mean absolute error was 0.41 eV (46% of the mean size) in rev-vdW-DF2, 0.50 (55%) in r²SCAN+rVV10, 0.35 (39%) in optB88-vdW and 0.16 (18%) in RPBE. On average rev-vdW-DF2 put the 7 from the gas 0.56 eV (77%) too low, the 5 splittings on the surface 0.29 eV (31%) too low and the 3 recombinations 0.28 eV (22%) too high. In rev-vdW-DF2, 29 differences between them of over 0.2 eV (0.87 on average) were 58% off, and 86% had the right sign. So rev-vdW-DF2 missed our pass mark (0.2 eV and 25%, with differences under 50% off and 85% right in sign). RPBE met it. Trends between faces are barely tested. No measured case had a halogen, a precursor or a large ligand, or was on Mo or a silicide.", "That check is of clean faces. Among spectators only two values were checked, water's binding among O on Ru and CO's barrier to burning among O on Rh (with 0.44 of a layer, against the measured 0.5), and the mean absolute error was 0.18 eV (20% of the mean size) in rev-vdW-DF2, 0.33 (37%) in r²SCAN+rVV10, 0.18 (21%) in optB88-vdW and 0.27 (30%) in RPBE. These are too few for a pass.", "A lower arrangement may exist. A fragment that is no step's reactant has seldom had such a start.", "Of 161 random states and tops on covered faces, a search twice as long from another seed found one lower by over 0.1 eV for 29 (18%), by 1.12 eV at most, and only a higher one for 25. It found one for 1 of the 2 that had none.", "In 14 random cases with no spin in the narrower cells, VASP's r²SCAN+rVV10 gave the saddles' heights over their two ends within 0.008 eV of this program's on average (1.0% of their mean size), and 0.04 eV at worst."], "outcome": "The top is a saddle that was converged on DFT's forces, with a negative curvature along its mode. DFT relaxations from its two sides gave the structures before and after it. Those could stop at 0.05 eV/Å, so either may be a shelf and no true minimum.", "top_above_the_reactants_eV": {"covered": {"rev-vdW-DF2": 0.52, "r²SCAN+rVV10": 0.59, "optB88-vdW": 0.52, "RPBE": 0.58, "range": "0.07 eV, 13% of their mean size (0.07 eV without RPBE)"}, "clean": {"rev-vdW-DF2": 0.15, "r²SCAN+rVV10": 0.21, "optB88-vdW": 0.12, "RPBE": 0.12}}, "top_above_the_free_molecule_eV": {"covered": {"rev-vdW-DF2": -0.59, "r²SCAN+rVV10": -0.65, "optB88-vdW": -0.64, "RPBE": 0.32, "range": "0.97 eV, 176% of their mean size (0.06 eV without RPBE)", "signs": "differ, but only by RPBE's"}, "clean": {"rev-vdW-DF2": -1.72, "r²SCAN+rVV10": -1.85, "optB88-vdW": -1.73, "RPBE": -1.02}}, "top_above_the_products_eV": {"covered": {"rev-vdW-DF2": 4.46, "r²SCAN+rVV10": 4.9, "optB88-vdW": 4.46, "RPBE": 4.42, "range": "0.48 eV, 11% of their mean size (0.44 eV without RPBE)"}, "clean": {"rev-vdW-DF2": 3.62, "r²SCAN+rVV10": 3.94, "optB88-vdW": 3.64, "RPBE": 3.62}}, "reaction_energy_eV": {"covered": {"rev-vdW-DF2": -3.93, "r²SCAN+rVV10": -4.31, "optB88-vdW": -3.94, "RPBE": -3.84, "range": "0.47 eV, 12% of their mean size (0.38 eV without RPBE)", "signs": "agree"}, "clean": {"rev-vdW-DF2": -3.47, "r²SCAN+rVV10": -3.73, "optB88-vdW": -3.52, "RPBE": -3.5}}, "rise_of_the_top_from_the_clean_face_eV": {"rev-vdW-DF2": 1.13, "r²SCAN+rVV10": 1.2, "optB88-vdW": 1.1, "RPBE": 1.34, "range": "0.24 eV, 20% of their mean size (0.10 eV without RPBE)", "signs": "agree"}, "rates": {"about": "By transition-state theory, at kT/h over the highest in free energy of the top and the two sides, with no tunnelling, diffusion or count of equivalent paths. Where two fragments meet, a constant is per site, and is to be multiplied by both coverages. The adsorbate's atoms vibrate harmonically on a rigid slab, with imaginary modes and those under 50 cm⁻¹ raised to that, which understates the entropy of what is loosely bound. They leave out the layer's own vibrations and the entropy of its arrangements.", "°C": [200, 300, 400], "forward": {"rev-vdW-DF2_zero_point_change_to_the_top_eV": -0.05, "rev-vdW-DF2_prefactor_over_the_top_at_300_°C_per_s": "3.7e+12", "log10_rate_constant_per_s": {"rev-vdW-DF2": [7.4, 8.4, 9.0], "r²SCAN+rVV10": [6.8, 7.8, 8.5], "optB88-vdW": [7.5, 8.4, 9.0], "RPBE": [6.9, 7.9, 8.6], "range": [0.7, 0.6, 0.5], "range_without_RPBE": [0.7, 0.6, 0.5]}}, "backward": {"rev-vdW-DF2_zero_point_change_to_the_top_eV": -0.03, "rev-vdW-DF2_prefactor_over_the_top_at_300_°C_per_s": "2.2e+13", "log10_rate_constant_per_s": {"rev-vdW-DF2": [-33.8, -25.6, -19.8], "r²SCAN+rVV10": [-38.6, -29.5, -23.1], "optB88-vdW": [-33.9, -25.6, -19.8], "RPBE": [-33.5, -25.2, -19.5], "range": [5.1, 4.3, 3.6], "range_without_RPBE": [4.8, 3.9, 3.3]}}, "from_the_gas": {"about": "Of an ideal gas that is trapped at every collision, and then either leaves or takes this step, on 15 sites a nm². It assumes a free way to where the path begins, which may be a ready hole in the layer, so the real chance may be orders of magnitude lower.", "collisions_per_site_and_s_at_10_Pa": [14000.0, 13000.0, 12000.0], "log10_chance_per_collision_if_the_way_in_is_free": {"rev-vdW-DF2": [0.0, 0.0, -0.1], "r²SCAN+rVV10": [0.0, 0.0, -0.1], "optB88-vdW": [0.0, 0.0, -0.1], "RPBE": [-7.5, -6.9, -6.4], "range": [7.5, 6.9, 6.3], "range_without_RPBE": [0.0, 0.0, 0.0]}}}, "in_rev-vdW-DF2": {"apart": {"N2H4*": "N to 1 Mo (×2)", "NH2*": "N to 2 Mo"}, "along_the_path": {"before": {"eV_against_the_top_on_the_structures_mesh": -0.21, "parting_N1–N4_Å": 1.48, "bonded": "N to 1 Mo (×2)"}, "top": {"eV_against_the_top_on_the_structures_mesh": 0.0, "parting_N1–N4_Å": 1.76, "bonded": "N to 1 Mo (×2)"}, "after": {"eV_against_the_top_on_the_structures_mesh": -3.99, "parting_N1–N4_Å": 2.88, "bonded": "N to 2 Mo (×2)"}}, "at_the_top": {"bonds_to_the_slab_Å": {"N1–Mo(s)": [2.25], "N4–Mo(s)": [2.15]}, "own_bonds_Å": {"N1–H2": 1.03, "N1–H3": 1.03, "N1–N4": 1.76, "N4–H5": 1.03, "N4–H6": 1.03}, "bader_charge_e": -0.18, "bader_charges_e": {"N1": -0.76, "H2": 0.34, "H3": 0.34, "N4": -0.8, "H5": 0.35, "H6": 0.34}, "work_function_eV": {"the_layer_alone": 3.3, "with_it": 2.64}, "wavenumbers_cm-1": "545i 144 173 222 296 402 471 565 850 906 943 977 1447 1492 3216 3282 3346 3395", "to_the_nearest_spectators_Å": ["N1–N(l) 2.64", "N4–N(l) 2.74", "N4–N(l) 2.77"], "structure_Å": "N1 0.00 0.00 2.08; H2 -0.35 -0.69 2.76; H3 0.81 0.47 2.53; N4 -1.28 1.21 2.00; H5 -1.97 0.89 2.68; H6 -0.83 2.06 2.37; Mo(s) 0.51 -0.97 0.12; Mo(s) -1.53 0.85 -0.10; N(l) 1.85 -1.77 1.45; N(l) -0.11 2.38 -0.18; N(l) -2.97 -0.46 0.58"}}, "doubts": ["The barrier to getting through the layer from the gas has no estimate here, and may be what limits this step."], "run_times": ["a search for a fragment's layers with the learned potential PET-MAD (114 atoms): 2,376 s on 16 vCPUs (AMD EPYC).", "anneals by molecular dynamics, and relaxations with a learned potential, and not DFT (94 atoms): 99 s on one shared H100.", "relaxations with a learned potential, and not DFT (94 atoms): 1 s on one shared H100.", "rev-vdW-DF2 relaxation of a slab in our DFT code, 5 runs (94 atoms): 85 to 235 s each on 16 vCPUs (AMD EPYC, Intel Xeon).", "rev-vdW-DF2 single point on a slab in our DFT code, with a search for lower electronic states, 3 runs (94 to 100 atoms): 27 to 539 s each on 16 vCPUs (AMD EPYC, Intel Xeon).", "a search for a fragment's poses with the learned potential PET-MAD (72 atoms): 180 s on 16 vCPUs (AMD EPYC).", "a search for a step's saddles with the learned potential PET-MAD, 2 runs (72 to 100 atoms): 1,104 to 2,558 s each on 16 vCPUs (AMD EPYC, Intel Xeon).", "a search for a fragment's poses among spectators with the learned potential PET-MAD (100 atoms): 389 s on 16 vCPUs (Intel Xeon).", "rev-vdW-DF2 search for a saddle and its ends in our DFT code, with the learned potential PET-MAD choosing the steps (100 atoms): 952 s on 16 vCPUs (AMD EPYC).", "r²SCAN+rVV10 single point on a slab in our DFT code, with a search for lower electronic states, 2 runs (94 to 100 atoms): 154 to 250 s each on 16 vCPUs (AMD EPYC).", "optB88-vdW single point on a slab in our DFT code, with a search for lower electronic states, 2 runs (94 to 100 atoms): 58 to 75 s each on 16 vCPUs (AMD EPYC).", "RPBE single point on a slab in our DFT code, with a search for lower electronic states, 2 runs (94 to 100 atoms): 61 to 69 s each on 16 vCPUs (AMD EPYC).", "rev-vdW-DF2 force constants of an adsorbate by finite differences in our DFT code (100 atoms): 506 s on 16 vCPUs (AMD EPYC)."]}